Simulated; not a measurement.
{"formula": "LuCuO3", "space_group": "Pnma", "property": "infrared spectrum", "method": {"name": "r²SCAN, from the harmonic vibrations at Γ and the Born charges", "program": "dft", "known_error": "In our tests of r²SCAN on 200 measured infrared and Raman lines of 41 crystals, half of the frequencies were within 1.6% and nine in ten within 7%, soft ones worst, but no intensity was compared with a measurement."}, "notes": ["By symmetry, the optical modes are 7Ag + 5B1g + 7B2g + 5B3g, seen in Raman spectra alone; 9B1u + 7B2u + 9B3u, seen in infrared spectra alone; and 8Au, seen in neither.", "Only a few kinds of bond are examined in naming a mode's motion, so it may also stretch others.", "The lines are at their harmonic, transverse frequencies. Stability away from Γ wasn't calculated. Intensities are areas, averaged over directions and for a mole of the formula as it's written. A relative one has the largest as 100, and is null where symmetry forbids the line. Brackets give the direction of the field that is absorbed. Only the main shares of the kinetic energy are given."], "caution": "The crystal's structure or ground state is in some doubt; see the notes after the results.", "structure": {"cell": {"a": 6.124, "b": 6.878, "c": 5.133}, "sites": [["Lu", "4c", 0.1036, 0.25, 0.4763], ["Cu", "4a", 0, 0, 0], ["O", "4c", 0.4499, 0.25, 0.6274], ["O", "8d", 0.1544, 0.5522, 0.7026]], "relaxed_in": "r²SCAN", "starting_structure": "a calculated one from the Open Quantum Materials Database"}, "values": {"infrared_active_lines": 25, "strongest_line_cm-1": 399, "its_intensity_km_per_mol": 438, "total_intensity_km_per_mol": 2627, "highest_polar_longitudinal_frequency_cm-1": 675, "lines": [{"frequency_cm-1": 78, "symmetry": "Au", "relative_intensity": null, "raman_active": false, "kinetic_energy": "Lu 78%, Cu 19%"}, {"frequency_cm-1": 80, "symmetry": "B3u (∥ a)", "relative_intensity": 0, "raman_active": false, "kinetic_energy": "Lu 71%, Cu 22%"}, {"frequency_cm-1": 104, "symmetry": "Ag", "relative_intensity": null, "raman_active": true, "kinetic_energy": "Lu 97%"}, {"frequency_cm-1": 108, "symmetry": "B2g", "relative_intensity": null, "raman_active": true, "kinetic_energy": "Lu 99%"}, {"frequency_cm-1": 116, "symmetry": "B1u (∥ c)", "relative_intensity": 0, "raman_active": false, "kinetic_energy": "Lu 73%, Cu 22%"}, {"frequency_cm-1": 133, "symmetry": "Ag", "relative_intensity": null, "raman_active": true, "kinetic_energy": "Lu 98%"}, {"frequency_cm-1": 139, "symmetry": "B3g", "relative_intensity": null, "raman_active": true, "kinetic_energy": "Lu 100%"}, {"frequency_cm-1": 156, "symmetry": "Au", "relative_intensity": null, "raman_active": false, "kinetic_energy": "Cu 64%, O 33%"}, {"frequency_cm-1": 160, "symmetry": "B2u (∥ b)", "relative_intensity": 21, "raman_active": false, "kinetic_energy": "Cu 49%, Lu 35%, O 16%"}, {"frequency_cm-1": 161, "symmetry": "B1g", "relative_intensity": null, "raman_active": true, "kinetic_energy": "Lu 98%"}, {"frequency_cm-1": 162, "symmetry": "B2g", "relative_intensity": null, "raman_active": true, "kinetic_energy": "Lu 99%"}, {"frequency_cm-1": 168, "symmetry": "B1u (∥ c)", "relative_intensity": 21, "raman_active": false, "kinetic_energy": "Cu 51%, Lu 34%, O 15%"}, {"frequency_cm-1": 175, "symmetry": "B2u (∥ b)", "relative_intensity": 0, "raman_active": false, "kinetic_energy": "Cu 77%, O 22%"}, {"frequency_cm-1": 180, "symmetry": "Au", "relative_intensity": null, "raman_active": false, "kinetic_energy": "Cu 70%, O 15%"}, {"frequency_cm-1": 187, "symmetry": "B1u (∥ c)", "relative_intensity": 29, "raman_active": false, "kinetic_energy": "Cu 60%, Lu 20%, O 20%"}, {"frequency_cm-1": 188, "symmetry": "B3u (∥ a)", "relative_intensity": 7, "raman_active": false, "kinetic_energy": "Cu 59%, Lu 37%"}, {"frequency_cm-1": 209, "symmetry": "Au", "relative_intensity": null, "raman_active": false, "kinetic_energy": "Cu 67%, O 31%"}, {"frequency_cm-1": 226, "symmetry": "B3u (∥ a)", "relative_intensity": 11, "raman_active": false, "kinetic_energy": "Cu 51%, O 26%, Lu 23%"}, {"frequency_cm-1": 240, "symmetry": "B2u (∥ b)", "relative_intensity": 0, "raman_active": false, "kinetic_energy": "Cu 67%, O 33%"}, {"frequency_cm-1": 275, "symmetry": "B3u (∥ a)", "relative_intensity": 21, "raman_active": false, "kinetic_energy": "Cu 61%, O 33%"}, {"frequency_cm-1": 291, "symmetry": "B1u (∥ c)", "relative_intensity": 0, "raman_active": false, "kinetic_energy": "Cu 59%, O 33%"}, {"frequency_cm-1": 312, "symmetry": "B1g", "relative_intensity": null, "raman_active": true, "kinetic_energy": "O 100%"}, {"frequency_cm-1": 321, "symmetry": "B2u (∥ b)", "relative_intensity": 3, "raman_active": false, "kinetic_energy": "O 79%, Cu 19%"}, {"frequency_cm-1": 331, "symmetry": "Ag", "relative_intensity": null, "raman_active": true, "kinetic_energy": "O 98%"}, {"frequency_cm-1": 333, "symmetry": "Ag", "relative_intensity": null, "raman_active": true, "kinetic_energy": "O 100%"}, {"frequency_cm-1": 334, "symmetry": "B3u (∥ a)", "relative_intensity": 16, "raman_active": false, "kinetic_energy": "O 89%"}, {"frequency_cm-1": 337, "symmetry": "B1g", "relative_intensity": null, "raman_active": true, "kinetic_energy": "O 98%"}, {"frequency_cm-1": 337, "symmetry": "B3g", "relative_intensity": null, "raman_active": true, "kinetic_energy": "O 100%"}, {"frequency_cm-1": 344, "symmetry": "B1u (∥ c)", "relative_intensity": 75, "raman_active": false, "kinetic_energy": "O 92%"}, {"frequency_cm-1": 347, "symmetry": "B2g", "relative_intensity": null, "raman_active": true, "kinetic_energy": "O 99%"}, {"frequency_cm-1": 364, "symmetry": "Au", "relative_intensity": null, "raman_active": false, "kinetic_energy": "O 76%, Cu 24%"}, {"frequency_cm-1": 373, "symmetry": "B3g", "relative_intensity": null, "raman_active": true, "kinetic_energy": "O 100%"}, {"frequency_cm-1": 377, "symmetry": "B2g", "relative_intensity": null, "raman_active": true, "kinetic_energy": "O 99%"}, {"frequency_cm-1": 385, "symmetry": "Au", "relative_intensity": null, "raman_active": false, "kinetic_energy": "O 92%"}, {"frequency_cm-1": 388, "symmetry": "Ag", "relative_intensity": null, "raman_active": true, "kinetic_energy": "O 97%"}, {"frequency_cm-1": 399, "symmetry": "B2u (∥ b)", "relative_intensity": 100, "raman_active": false, "kinetic_energy": "O 78%, Cu 21%"}, {"frequency_cm-1": 419, "symmetry": "B3u (∥ a)", "relative_intensity": 54, "raman_active": false, "kinetic_energy": "O 73%, Cu 26%"}, {"frequency_cm-1": 421, "symmetry": "B2g", "relative_intensity": null, "raman_active": true, "kinetic_energy": "O 100%"}, {"frequency_cm-1": 443, "symmetry": "B1u (∥ c)", "relative_intensity": 17, "raman_active": false, "kinetic_energy": "O 60%, Cu 40%"}, {"frequency_cm-1": 489, "symmetry": "B1g", "relative_intensity": null, "raman_active": true, "kinetic_energy": "O 100%", "motion": "stretches Cu–O"}, {"frequency_cm-1": 508, "symmetry": "B3g", "relative_intensity": null, "raman_active": true, "kinetic_energy": "O 100%", "motion": "stretches Cu–O"}, {"frequency_cm-1": 512, "symmetry": "Ag", "relative_intensity": null, "raman_active": true, "kinetic_energy": "O 100%", "motion": "stretches Cu–O"}, {"frequency_cm-1": 516, "symmetry": "B3u (∥ a)", "relative_intensity": 1, "raman_active": false, "kinetic_energy": "O 96%"}, {"frequency_cm-1": 516, "symmetry": "B1u (∥ c)", "relative_intensity": 22, "raman_active": false, "kinetic_energy": "O 96%"}, {"frequency_cm-1": 536, "symmetry": "Ag", "relative_intensity": null, "raman_active": true, "kinetic_energy": "O 100%"}, {"frequency_cm-1": 549, "symmetry": "B2g", "relative_intensity": null, "raman_active": true, "kinetic_energy": "O 99%"}, {"frequency_cm-1": 557, "symmetry": "B1u (∥ c)", "relative_intensity": 15, "raman_active": false, "kinetic_energy": "O 89%"}, {"frequency_cm-1": 558, "symmetry": "B3u (∥ a)", "relative_intensity": 0, "raman_active": false, "kinetic_energy": "O 80%, Cu 20%"}, {"frequency_cm-1": 588, "symmetry": "B2g", "relative_intensity": null, "raman_active": true, "kinetic_energy": "O 100%"}, {"frequency_cm-1": 598, "symmetry": "B2u (∥ b)", "relative_intensity": 3, "raman_active": false, "kinetic_energy": "O 72%, Cu 28%", "motion": "stretches Cu–O"}, {"frequency_cm-1": 602, "symmetry": "Au", "relative_intensity": null, "raman_active": false, "kinetic_energy": "O 66%, Cu 34%", "motion": "stretches Cu–O"}, {"frequency_cm-1": 605, "symmetry": "B1g", "relative_intensity": null, "raman_active": true, "kinetic_energy": "O 100%", "motion": "stretches Cu–O"}, {"frequency_cm-1": 617, "symmetry": "B3g", "relative_intensity": null, "raman_active": true, "kinetic_energy": "O 100%", "motion": "stretches Cu–O"}, {"frequency_cm-1": 621, "symmetry": "B1u (∥ c)", "relative_intensity": 77, "raman_active": false, "kinetic_energy": "O 73%, Cu 27%", "motion": "stretches Cu–O"}, {"frequency_cm-1": 627, "symmetry": "B3u (∥ a)", "relative_intensity": 28, "raman_active": false, "kinetic_energy": "O 74%, Cu 26%", "motion": "stretches Cu–O"}, {"frequency_cm-1": 642, "symmetry": "Au", "relative_intensity": null, "raman_active": false, "kinetic_energy": "O 85%", "motion": "stretches Cu–O"}, {"frequency_cm-1": 649, "symmetry": "B2u (∥ b)", "relative_intensity": 77, "raman_active": false, "kinetic_energy": "O 83%, Cu 17%", "motion": "stretches Cu–O"}]}, "ground_state": {"method": "r²SCAN", "program": "dft", "energy_above_hull_meV_per_atom": 47, "magnetic_order": "none"}, "notes_on_the_results": {"notes": ["The Born charges, as means over directions and each element's atoms, are 3.77 for Lu, 1.92 for Cu and −1.90 for O. A line's dipole needn't follow from the mean Born charges, since their principal values run from 0.97 to 2.75 for Cu and from −2.63 to −1.08 for O.", "The remaining notes are on the crystal's structure and ground state.", "Learned potentials relaxed some other structures of this formula and put them higher, and DFT didn't calculate them, so one may still be lower.", "In r²SCAN, a gap as narrow as this crystal's is often half the real one, or less."]}, "run_times": {"this_property": ["r²SCAN DFPT Γ-point phonons, permittivity and Born charges with their ground state (20 atoms, 180 k-points, further k-points of its own for the field's response): 3.6 min on 16 vCPUs (AMD EPYC)."]}}